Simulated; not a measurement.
{"formula": "Rh3PtZn4", "space_group": "R-3m", "property": "relaxed structure and formation energy", "method": {"name": "r²SCAN", "program": "dft", "known_error": "On alloys and other crystals with few anions or none in our tests, it missed measured formation enthalpies by 0.05 eV per atom and volumes by 1.5% on average. Its competing phases and elements may have used any of our builds. Put on one zero, their energies agreed within 0.13 meV per atom in nine of ten, but about one magnetic run in fifty ended in another state."}, "notes": ["A learned potential took the relaxation's first steps, and DFT finished it. No distortion of lower symmetry was looked for, except any that an order of spins or orbitals brings, so the crystal may be unstable against one.", "The values with spin–orbit coupling rest on a further run, with no atom moved. All the others leave it out.", "The hull is built from a list of measured and predicted phases of these elements, in the same method. Most of those were relaxed by a learned potential and then loosely by DFT, which in a few left the potential's cell as it was.", "In our tests the cohesive energies of 22 transition metals missed by 0.4 eV per atom on average, and a compound carries its elements' errors in proportion.", "The states at the Fermi level are averaged over about 0.1 eV.", "A label such as Rh1 counts that element's sites, in the structure's order.", "The formation energy is relative to fcc Rh, fcc Pt and hcp Zn.", "Our list of phases has no other structure of this formula, so none was compared."], "values": {"formation_energy_eV_per_atom": -0.514, "energy_above_hull_meV_per_atom": 0, "cohesive_energy_eV_per_atom": 4.0, "band_gap_eV": 0.0, "states_at_fermi_level_per_eV_per_atom": 0.37, "unenhanced_sommerfeld_coefficient_mJ_per_K2_per_mol_of_atoms": 0.88, "density_g_per_cm3": 11.8, "volume_Å3_per_atom": 13.46, "magnetic_order": "none", "formation_energy_with_spin_orbit_eV_per_atom": -0.504, "band_gap_with_spin_orbit_eV": 0.0, "states_at_fermi_level_with_spin_orbit_per_eV_per_atom": 0.38, "dimensions_of_bonding": 3, "is_polar": false, "nearest_neighbours_Å": {"Rh–Zn": 2.57, "Pt–Zn": 2.6}, "neighbours": {"Rh1": "8 Zn (2 at 2.57 and 6 at 2.59 Å) and 6 Rh at 3.01 Å", "Rh2": "8 Zn (3 at 2.58, 1 at 2.59 and 4 at 2.61 Å), 3 Pt at 2.99 Å and 3 Rh at 3.01 Å", "Pt": "8 Zn (6 at 2.60 and 2 at 2.62 Å) and 6 Rh at 2.99 Å", "Zn1": "5 Rh (1 at 2.57, 3 at 2.58 and 1 at 2.61 Å), 3 Pt at 2.60 Å and 6 Zn (3 at 3.00 and 3 at 3.03 Å)", "Zn2": "7 Rh (4 at 2.59 and 3 at 2.61 Å), 1 Pt at 2.62 Å and 6 Zn (3 at 2.97 and 3 at 3.00 Å)"}, "lowest_mixture_of_other_formulas": [{"formula": "Rh2PtZn3", "space_group": "P-3m1", "share_of_atoms": 0.5, "formation_energy_eV_per_atom": -0.536, "structure_is_from": "Alexandria"}, {"formula": "Rh5PtZn6", "space_group": "Cmmm", "share_of_atoms": 0.5, "formation_energy_eV_per_atom": -0.486, "structure_is_from": "Alexandria"}], "energy_above_that_mixture_meV_per_atom": -2}, "structure": {"cell": {"a": 4.237, "c": 20.781}, "sites": [["Rh", "3a", 0, 0, 0], ["Rh", "6c", 0, 0, 0.2493], ["Pt", "3b", 0, 0, 0.5], ["Zn", "6c", 0, 0, 0.1237], ["Zn", "6c", 0, 0, 0.3738]], "relaxed_in": "r²SCAN", "before_relaxation": {"source": "a guess, made by putting other elements into another crystal's structure, and relaxing or resizing it with learned potentials", "space_group": "R-3m", "cell": {"a": 4.24, "c": 20.77}, "sites": [["Rh", "3a", 0, 0, 0], ["Rh", "6c", 0, 0, 0.249], ["Pt", "3b", 0, 0, 0.5], ["Zn", "6c", 0, 0, 0.1235], ["Zn", "6c", 0, 0, 0.3735]]}}, "notes_on_the_results": {"notes": ["The relaxed crystal is itself among the listed phases, one built by analogy with a form of Sc₄Rh₃Pt.", "No lower state came from starting with parallel or opposed spins."]}, "run_times": {"relaxation_and_ground_state": ["The learned potential PET-MAD, first guess at the structure, which DFT may not use (8 atoms): 14 s on 4 vCPUs (AMD EPYC).", "r²SCAN single point, 11 runs: from 8 s (8 atoms, 338 k-points, light settings) to 21 s (16 atoms, 169 k-points, spin-polarised, light settings) on 4 vCPUs (AMD EPYC), summing to 2.5 min.", "r²SCAN single point, 2 runs (16 atoms, 196 k-points, spin-polarised, light settings): 15 to 17 s each on 16 vCPUs (AMD EPYC).", "r²SCAN relaxation (8 atoms, 392 k-points, 4 steps): 15 s on 4 vCPUs (AMD EPYC).", "r²SCAN single point with band energies (8 atoms, 500 k-points, bands at 213 k-points): 9 s on 16 vCPUs (AMD EPYC).", "r²SCAN single point with density of states (8 atoms, 196 k-points, 1,568-point k-mesh for the density of states): 15 s on 4 vCPUs (AMD EPYC).", "r²SCAN+SOC single point with density of states (8 atoms, 196 k-points, 1,568-point k-mesh for the density of states): 17 s on 16 vCPUs (AMD EPYC).", "Together these used 28 vCPU-minutes."]}}